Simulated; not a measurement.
{"formula": "YScAgAu", "space_group": "P4mm", "property": "electric field gradients and quadrupole couplings", "method": {"name": "r²SCAN", "program": "dft", "known_error": "These runs use's own PAW data, which differ from the ground state's."}, "notes": ["The gradients are for atoms at rest. Vzz is the tensor's principal value of largest size. A coupling is the size of eQVzz/h, for the isotope's tabulated quadrupole moment Q (Stone, IAEA, INDC(NDS)-0833, 2021).", "Spin–orbit coupling is left out, which can move the gradients at and beside Au. In our tests it moved some heavy elements' by next to nothing, and Bi's in Bi₂Se₃ by over half."], "caution": "Some of these results are doubtful; see the notes after them.", "values": {"sites": {"Y": {"Vzz_1e21_V_per_m2": -3.04, "asymmetry": 0.0}, "Sc": {"Vzz_1e21_V_per_m2": 0.97, "asymmetry": 0.0, "isotope": "45Sc", "quadrupole_coupling_size_MHz": 5.14, "highest_NQR_line_MHz": 1.1}, "Ag": {"Vzz_1e21_V_per_m2": -0.85, "asymmetry": 0.0}, "Au": {"Vzz_1e21_V_per_m2": -10.4, "asymmetry": 0.0, "Vzz_axis": "along c (towards a neighbouring Ag)", "isotope": "197Au", "quadrupole_coupling_size_MHz": 137, "highest_NQR_line_MHz": 68.6}}}, "structure": {"cell": {"a": 3.491, "c": 7.047}, "sites": [["Y", "1a", 0, 0, 0], ["Sc", "1a", 0, 0, 0.4896], ["Ag", "1b", 0.5, 0.5, 0.7182], ["Au", "1b", 0.5, 0.5, 0.2713]], "relaxed_in": "r²SCAN", "starting_structure": "a calculated one from the Alexandria database"}, "ground_state": {"method": "r²SCAN", "program": "dft", "energy_above_hull_meV_per_atom": 35, "magnetic_order": "none"}, "notes_on_the_results": {"notes": ["By Löwdin's projections in the DFT code, Au's d orbitals hold 9.59 electrons, and dxy + dx²−y² − (dxz + dyz)/2 − dz² is +0.01, with z along the axis of Vzz. These counts move charge from anions to cations, so they compare only between sites with like neighbours, and to about 0.03 electron. A positive imbalance makes Vzz more positive, but uneven p orbitals, which aren't counted, often outweigh it.", "The gradient at Au is less sure than the known error says. Those of linear gold(I) were 11 to 38% too small, and those of square-planar gold(III) up to 1.9 mm/s off, most of all where the measured one is near zero.", "At Y, Sc and Ag, a coarser mesh of k-points may change the gradient by up to a quarter, or by 0.04 × 10²¹ V/m² where it is small."]}, "run_times": {"this_property": ["r²SCAN single point with electric field gradients (4 atoms, 11,264 k-points): 2.9 min on 4 vCPUs (Intel Xeon).", "r²SCAN single point with electric field gradients on a coarser k-mesh as a check (4 atoms, 4,624 k-points): 2.3 min on 4 vCPUs (Intel Xeon).", "r²SCAN single point (4 atoms, 2,400 k-points): 28 s on 4 vCPUs (AMD EPYC).", "Together these used 23 vCPU-minutes."]}}